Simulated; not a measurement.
{"formula": "NbNiPt5", "space_group": "P4/mmm", "property": "electric field gradients and quadrupole couplings", "method": {"name": "r²SCAN", "program": "our DFT code", "known_error": "These runs use our DFT code's usual PAW data, as the ground state did."}, "notes": ["The gradients are for atoms at rest. Vzz is the tensor's principal value of largest size. A coupling is the size of eQVzz/h, for the isotope's tabulated quadrupole moment Q (Stone, IAEA, INDC(NDS)-0833, 2021). A site's number counts its element's sites in the structure's order.", "Spin–orbit coupling is left out, which can move the gradients at and beside Pt. In our tests it moved some heavy elements' by next to nothing, and Bi's in Bi₂Se₃ by over half.", "The gradients are those of the magnetic state, whose order, uneven filling of the orbitals or slight distortion can give a site a gradient or an asymmetry that the structure's symmetry forbids. Where it makes a site's atoms differ, the largest is given. An NQR line leaves out the hyperfine field of that order, which would split it.", "The remaining notes are on the crystal's structure and ground state.", "r²SCAN can give a metal moments that are too large, or that the real one lacks, and can choose the wrong order."], "caution": "Some of these results are doubtful; see the notes after them.", "structure": {"cell": {"a": 3.959, "c": 6.947}, "sites": [["Nb", "1a", 0, 0, 0], ["Ni", "1d", 0.5, 0.5, 0.5], ["Pt", "1c", 0.5, 0.5, 0], ["Pt", "4i", 0, 0.5, 0.2792]], "relaxed_in": "r²SCAN", "starting_structure": "a calculated one from the Alexandria database"}, "values": {"sites": {"Nb": {"Vzz_1e21_V_per_m2": -2.62, "asymmetry": 0.0, "isotope": "93Nb", "quadrupole_coupling_size_MHz": 20.3, "highest_NQR_line_MHz": 3.38}, "Ni": {"Vzz_1e21_V_per_m2": 3.41, "asymmetry": 0.0, "isotope": "61Ni", "quadrupole_coupling_size_MHz": 13.4, "highest_NQR_line_MHz": 6.68}, "Pt1": {"Vzz_1e21_V_per_m2": -13.3, "asymmetry": 0.0, "Vzz_axis": "along c"}, "Pt2": {"Vzz_1e21_V_per_m2": -10.2, "asymmetry": 0.65, "Vzz_axis": "at right angles to c"}}}, "ground_state": {"method": "r²SCAN", "program": "our DFT code", "energy_above_hull_meV_per_atom": 50, "magnetic_order": "ferromagnetic", "kind_of_order_is_decided_in_this_method": false}, "notes_on_the_results": {"notes": ["By Löwdin's projections in our DFT code, Pt1's d orbitals hold 8.94 electrons, and dxy + dx²−y² − (dxz + dyz)/2 − dz² is −0.04, with z along the axis of Vzz; Pt2's d orbitals hold 8.93 electrons, and dxy + dx²−y² − (dxz + dyz)/2 − dz² is +0.04, with z along the axis of Vzz. These counts move charge from anions to cations, so they compare only between sites with like neighbours, and to about 0.03 electron. A positive imbalance makes Vzz more positive, but uneven p orbitals, which aren't counted, often outweigh it.", "The gradient at Pt1 and Pt2 is what is left of large parts that cancel.", "The gradient at Ni is less sure than the known error says. In our repeats of gradients over 0.3 × 10²¹ V/m² that passed our other checks, our DFT code's and VASP's sizes differed by over a quarter at 17 of 48 sites of Ni, against 4% of the sites of most other elements.", "At Nb and Ni, a coarser mesh of k-points may change the gradient by up to a quarter, or by 0.04 × 10²¹ V/m² where it is small.", "We haven't compared a gradient at Pt1 and Pt2 with measurement, so the known error doesn't cover it.", "The remaining notes are on the crystal's structure and ground state.", "The magnetic order is undecided, since the lowest states are too close to rank with confidence."]}, "run_times": {"this_property": ["Our DFT code, r²SCAN single point with electric field gradients (7 atoms, 3,600 k-points, spin-polarised): 60 s on 16 vCPUs (Intel Xeon).", "Our DFT code, r²SCAN single point with electric field gradients on a coarser k-mesh as a check (7 atoms, 1,690 k-points, spin-polarised): 2.5 min on 4 vCPUs (Intel Xeon).", "Our DFT code, r²SCAN single point (7 atoms, 784 k-points, spin-polarised): 2.2 min on 4 vCPUs (Intel Xeon).", "Together these used 35 vCPU-minutes."]}}